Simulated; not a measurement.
{"formula": "Ti3NS3", "space_group": "P2_1/m", "property": "band gap", "method": {"name": "HSE06, without phonons or spin–orbit coupling", "program": "dft", "known_error": "In our tests HSE06 closed several narrow gaps, of up to 0.3 eV, and an optical one of 0.75 eV. A zero can also be false where the real crystal has a lower symmetry."}, "notes": ["The calculation keeps the crystal's symmetry, so it could miss a gap that needs orbitals or charges to order, or atoms to pair."], "structure": {"cell": {"a": 6.766, "b": 3.298, "c": 9.441, "beta": 90.76}, "sites": [["Ti", "2e", 0.0936, 0.25, 0.3909], ["Ti", "2e", 0.1195, 0.25, 0.8402], ["Ti", "2e", 0.6827, 0.25, 0.3784], ["N", "2e", 0.1181, 0.25, 0.6194], ["S", "2e", 0.1322, 0.25, 0.1287], ["S", "2e", 0.6249, 0.25, 0.6257], ["S", "2e", 0.6303, 0.25, 0.1311]], "relaxed_in": "r²SCAN", "starting_structure": "a calculated one from the Alexandria database"}, "values": {"band_gap_eV": 0.0}, "ground_state": {"method": "r²SCAN", "program": "dft", "energy_above_hull_meV_per_atom": 94, "band_gap_eV": 0.0, "magnetic_order": "none"}, "run_times": {"this_property": ["HSE06 single point with band energies (14 atoms, 72 k-points, bands at 10 k-points): 30 s on 16 vCPUs (AMD EPYC).", "HSE06 single point (14 atoms, 72 k-points): 21 s on 16 vCPUs (AMD EPYC).", "Together these used 14 vCPU-minutes."]}}